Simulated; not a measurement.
{"formula": "SrAuSi3", "space_group": "I4mm", "property": "plasma frequency and Fermi velocity", "method": {"name": "r²SCAN", "program": "The DFT code and BoltzTraP2 26.3.1", "known_error": "In our tests on 28 metals, its plasma frequencies missed the measured ones by 13% in the median and were mostly too high, most of all in the magnets Fe and FeSn, at 1.7 and 2.6 times the measured."}, "notes": ["BoltzTraP2 interpolated the bands from 528 irreducible k-points. The sums over the Fermi surface are at 300 K, without spin–orbit coupling. The plasma frequency is Drude's, unscreened. All electrons are taken to have one mean free path λ, which isn't calculated. Correlations that make electrons heavier are left out."], "values": {"plasma_frequency_eV": 5.05, "rms_fermi_velocity_1e5_m_per_s": 8.65, "resistivity_times_mean_free_path_1e-16_ohm_m2": 18.6, "lowest_plasma_frequency_eV": 2.49, "highest_plasma_frequency_eV": 5.92, "resistivity_times_mean_free_path_along_best_axis_1e-16_ohm_m2": 14.1, "resistivity_times_mean_free_path_along_worst_axis_1e-16_ohm_m2": 52.6}, "structure": {"cell": {"a": 4.42, "c": 9.936}, "sites": [["Sr", "2a", 0, 0, 0], ["Au", "2a", 0, 0, 0.3656], ["Si", "2a", 0, 0, 0.6195], ["Si", "4b", 0, 0.5, 0.2431]], "relaxed_in": "r²SCAN", "starting_structure": "a calculated one from the Materials Project"}, "ground_state": {"method": "r²SCAN", "program": "dft", "energy_above_hull_meV_per_atom": 77, "magnetic_order": "none"}, "notes_on_the_results": {"notes": ["The plasma frequency is 5.92 eV in the ab plane and 2.49 along c, with a root mean square of 5.05.", "The resistivity times λ is 14.1 × 10⁻¹⁶ Ω m² in the ab plane and 52.6 along c, with a harmonic mean of 18.6."]}, "run_times": {"this_property": ["r²SCAN single point with band energies, 4 runs (5 atoms, 512 k-points): from 14 s (bands at 89 k-points) to 22 s (bands at 320 k-points) on 4 vCPUs, summing to 74 s.", "r²SCAN single point with band energies (5 atoms, 512 k-points, bands at 528 k-points): 20 s on 16 vCPUs (AMD EPYC).", "BoltzTraP2, band interpolation and Boltzmann transport, 3 runs (5 atoms, 3 bands): from 6 s (180 irreducible k-points) to 7 s (528 irreducible k-points) on 4 vCPUs (AMD EPYC), summing to 20 s.", "Together these used 12 vCPU-minutes."]}}